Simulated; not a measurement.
{"formula": "Cs2RbOs3O12", "space_group": "R-3m", "property": "relaxed structure and formation energy", "method": {"name": "r²SCAN", "program": "dft", "known_error": "On oxides and halides in our tests, it missed measured formation enthalpies by 0.07 eV per atom and volumes by 1% on average. Its competing phases and elements may have used any of our builds. Put on one zero, their energies agreed within 0.13 meV per atom in nine of ten, but about one magnetic run in fifty ended in another state."}, "notes": ["A learned potential took the relaxation's first steps, and DFT finished it. No distortion of lower symmetry was looked for, except any that an order of spins or orbitals brings, so the crystal may be unstable against one.", "The values with spin–orbit coupling rest on a further run, with no atom moved. All the others leave it out.", "The hull is built from a list of measured and predicted phases of these elements, in the same method. Most of those were relaxed by a learned potential and then loosely by DFT, which in a few left the potential's cell as it was.", "In our tests the cohesive energies of 22 transition metals missed by 0.4 eV per atom on average, and a compound carries its elements' errors in proportion.", "The states at the Fermi level are averaged over about 0.1 eV.", "A label such as O1 counts that element's sites, in the structure's order.", "The formation energy is relative to bcc Cs, bcc Rb, hcp Os and O₂ molecules.", "Our list of phases has no other structure of this formula, so none was compared."], "values": {"formation_energy_eV_per_atom": -1.366, "energy_above_hull_meV_per_atom": 30, "cohesive_energy_eV_per_atom": 4.73, "band_gap_eV": 0.0, "states_at_fermi_level_per_eV_per_atom": 0.12, "unenhanced_sommerfeld_coefficient_mJ_per_K2_per_mol_of_atoms": 0.28, "density_g_per_cm3": 6.38, "volume_Å3_per_atom": 16.1, "magnetic_order": "none", "formation_energy_with_spin_orbit_eV_per_atom": -1.367, "band_gap_with_spin_orbit_eV": 0.0, "states_at_fermi_level_with_spin_orbit_per_eV_per_atom": 0.15, "dimensions_of_bonding": 3, "is_polar": false, "nearest_neighbours_Å": {"Os–O": 1.76, "Rb–O": 2.92, "Cs–O": 3.07}, "neighbours": {"Cs": "15 O (6 at 3.07 to 3.10 and 9 at 3.53 to 3.68 Å)", "Rb": "12 O (6 at 2.92 and 6 at 3.23 Å)", "Os": "6 O (2 at 1.76 and 4 at 1.93 Å) [OsO₆ octahedron]", "O1": "2 Os at 1.93 Å (141° apart), 2 Cs at 3.10 and 3.53 Å and 1 Rb at 3.23 Å", "O2": "1 Os at 1.76 Å, 1 Rb at 2.92 Å and 3 Cs (1 at 3.07 and 2 at 3.68 Å)"}, "shortest_distances_of_other_pairs_Å": {"Os–Os": 3.64, "Rb–Os": 3.79}, "lowest_mixture_of_other_formulas": [{"formula": "CsOsO4", "space_group": "Pnma", "share_of_atoms": 0.667, "formation_energy_eV_per_atom": -1.395, "structure_is_by_analogy": true}, {"formula": "RbOsO4", "space_group": "I4_1/a", "share_of_atoms": 0.333, "formation_energy_eV_per_atom": -1.397, "structure_is_by_analogy": true}], "energy_above_that_mixture_meV_per_atom": 30}, "structure": {"cell": {"a": 7.278, "c": 18.955}, "sites": [["Cs", "6c", 0, 0, 0.3929], ["Rb", "3a", 0, 0, 0], ["Os", "9d", 0.5, 0, 0.5], ["O", "18h", 0.1265, 0.8735, 0.1482], ["O", "18h", 0.1324, 0.8676, 0.7431]], "relaxed_in": "r²SCAN", "before_relaxation": {"source": "a calculated one from the Alexandria database", "space_group": "R-3m", "cell": {"a": 7.377, "c": 19.332}, "sites": [["Cs", "6c", 0, 0, 0.3912], ["Rb", "3a", 0, 0, 0], ["Os", "9d", 0.5, 0, 0.5], ["O", "18h", 0.1268, 0.8732, 0.1488], ["O", "18h", 0.1334, 0.8666, 0.7433]]}}, "notes_on_the_results": {"notes": ["Through its 6 O, Os shares corners with 4 Os (Os–O–Os 141°). That count leaves out Cs and Rb.", "No lower state came from starting with parallel or opposed spins."]}, "run_times": {"relaxation_and_ground_state": ["The learned potential PET-MAD, first guess at the structure, which DFT may not use (18 atoms): 16 s on 4 vCPUs (AMD EPYC).", "r²SCAN single point, 5 runs (18 atoms): from 12 s to 26 s (both of those: 4×4×4 k-mesh, spin-polarised, light settings) on 4 vCPUs (Intel Xeon), summing to 87 s.", "r²SCAN single point, 6 runs: from 10 s (18 atoms, 7×7×7 k-mesh) to 27 s (36 atoms, 32 k-points, spin-polarised, light settings) on 16 vCPUs (Intel Xeon), summing to 2.0 min.", "r²SCAN relaxation (18 atoms, 5×5×5 k-mesh, 8 steps): 18 s on 16 vCPUs (Intel Xeon).", "r²SCAN single point with band energies (18 atoms, 196 k-points, bands at 101 k-points): 13 s on 16 vCPUs (Intel Xeon).", "r²SCAN single point with density of states (18 atoms, 4×4×4 k-mesh, 8×8×8 k-mesh for the density of states): 12 s on 16 vCPUs (Intel Xeon).", "r²SCAN+SOC single point with density of states (18 atoms, 4×4×4 k-mesh, 8×8×8 k-mesh for the density of states): 31 s on 16 vCPUs (Intel Xeon).", "Together these used 58 vCPU-minutes."]}}